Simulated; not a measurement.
{"formula": "TlCu4Se3", "space_group": "P4/mmm", "property": "surface energy and work function", "of": {"face": "(1 0 0)", "termination": "half a plane of Cu2Se2, with TlCu2Se at 1.95 Å beneath it as cut"}, "method": {"name": "r²SCAN on a slab", "program": "dft", "known_error": "In our r²SCAN tests, work functions were 0.2 eV too low on average and up to 0.7 (37 faces of 16 crystals), and five elements' mean surface energies within 21% of measurement; compounds' are untested."}, "notes": ["The surface stress is rough: in our test on one face of a metal, it went from 0.8 to 1.9 N/m with the mesh and the thickness.", "The cut leaves half of one plane on each side, and a face that ends in a whole plane can have very different values.", "The slab is bare and stoichiometric. A learned potential (PET-OMat) chose its cut and starting positions, from which r²SCAN relaxed it, with its middle held. A reconstruction may have been missed, and no other thickness was tried.", "The values leave out spin–orbit coupling."], "caution": "Some of these results are doubtful; see the notes after them.", "values": {"surface_energy_J_per_m2": 0.34, "work_function_eV": 5.23, "tensile_surface_stress_averaged_over_directions_N_per_m": 0.0, "outer_atoms_move_out_from_slab_middle_A": {"Cu": -0.42, "Se": 0.17}}, "structure": {"cell": {"a": 3.904, "c": 10.188}, "sites": [["Tl", "1a", 0, 0, 0], ["Cu", "4i", 0, 0.5, 0.3397], ["Se", "1b", 0, 0, 0.5], ["Se", "2h", 0.5, 0.5, 0.2002]], "relaxed_in": "r²SCAN", "starting_structure": "a calculated one from the Materials Project", "slab": {"atoms": 24, "thickness_A": 11.7, "surface_cell": {"a": 3.9, "b": 10.19, "gamma": 90.0}}}, "ground_state": {"method": "r²SCAN", "program": "dft", "energy_above_hull_meV_per_atom": 18, "magnetic_order": "none"}, "notes_on_the_results": {"notes": ["The atoms of so soft a crystal can stay where the learned potential left them, with forces under the limit, so the outer atoms' moves are unsure.", "The cut breaks 10.1 Cu–Cu (2.76 Å), 10.1 Cu–Se (2.41 to 2.55 Å) and 10.1 Tl–Se (3.43 Å) bonds per nm², for the two new faces together."]}, "run_times": {"this_property": ["The learned potential PET-OMat, first guess at the structure, which DFT may not use (8 atoms): 11 s on 4 vCPUs (AMD EPYC).", "The learned potential PET-OMat, screening and relaxations of candidate slabs, 3 runs (at most 112 atoms): from 66 s (1 face) to 7.2 min (13 faces) on 16 vCPUs (AMD EPYC), summing to 9.9 min.", "r²SCAN relaxation in a fixed cell, 3 runs (cell with vacuum): from 16 s (32 atoms, 49 k-points, 3 steps) to 51 s (24 atoms, 40 k-points, 5 steps) on 16 vCPUs (AMD EPYC), summing to 97 s.", "r²SCAN single point, 4 runs: from 13 s (16 atoms, 700 k-points) to 63 s (24 atoms, 84 k-points, cell with vacuum) on 16 vCPUs (AMD EPYC), summing to 3.1 min.", "r²SCAN single point, 2 runs (8 atoms): 40 s (1,428 k-points) and 62 s (1,470 k-points) on 4 vCPUs (AMD EPYC).", "Together these used 4.0 vCPU-hours.", "These runs were for 3 cuts of its faces together."]}}